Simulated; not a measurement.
{"material": "RhPb on AlGaAs₂(110)", "family": "metallic compounds on III–V and II–VI semiconductors", "design": {"semiconductor": "AlGaAs2", "face": "(110)", "contact": "RhPb"}, "name": "RhPb on AlGaAs₂(110)", "semiconductor": "AlGaAs2", "semiconductor_face": "(110)", "contact": "RhPb", "contact_structure": "relaxed from COD 1537877", "contact_space_group": "P6/mmm", "spin": "none, so any magnetic order is left out", "terminating_element": null, "segregated_element": null, "method": "Periodic cells of alternating semiconductor and contact, each with two interfaces and its own orientation of the contact, which takes the strain. The learned potential PET-MAD chose each cell's endings and arrangement. Our DFT code then relaxed all but the semiconductor's middle in r²SCAN (PAW, 480 eV). A barrier joins r²SCAN's Fermi level to the bulk's HSE06 band edges through the electrostatic potential in that middle, with spin–orbit coupling in the valence edge. It and the interface energy are means of the cell's two interfaces. The interface energy is against the bulk semiconductor and the strained contact, whose strain energy is the learned potential's, at the chemical potentials given, which are in the middle of any range that is left free, and against the pure element for any added atoms. That with no reservoir has each cell at the potentials that favour it least, of those that the two crystals allow with the difference between the two mixed elements held as given. A relaxation has settled once its forces are under 0.12 eV/Å and the next step promises under 0.03 eV, or once they are under 0.35 eV/Å and two steps have gained under 0.03 eV.", "check_against_measurements": {"summary": "This method failed its comparison with measurements on such contacts. Against 47 published barriers of cleanly laid contacts on III–V crystals, nearly all pure metals and two on an antimony-covered face, it was 0.30 eV off (root mean square), and 0.19 eV too low on average. The difference between two contacts on one crystal was 0.22 eV off, which is worse than the 0.17 eV of predicting none, though the difference between two semiconductors under one metal did beat that. These compounds, the ordered alloys and interface energies are unchecked. So these values are this method's, and aren't known to be a real contact's.", "properties": {}}, "notes": ["arsenic's chemical potential is against its layers as r²SCAN relaxed them, which lie much further apart than in grey arsenic", "every interface is clean and at 0 K; the search lets the outer 3 to 4 Å of each crystal mix, which for a reactive metal can take up most or all of the contact, as that may be only 11 Å thick", "the search is short and can miss the lowest arrangement, and the barriers have no image lowering or band bending", "the k-mesh is shifted to leave out the zone's centre, so states at a band's very edge aren't sampled; a negative barrier means that the Fermi level lies in the band, and its size is rough", "VASP supplied the band edges' small steps from the k-mesh to the true extrema, and the spin–orbit shift", "the two mixed elements' chemical potentials differ as the energies of formation of AlAs and GaAs do, or as nearly as the contact allows", "AlGaAs₂ is an ordered crystal, which stands for the alloy with equal parts", "a parent compound's calculated gap is 0.2 to 0.4 eV too narrow, so this crystal's is probably narrower than the real alloy's"], "caution": "Some of these results are doubtful; see the notes after them.", "electron_barrier_eV": 0.96, "hole_barrier_eV": 0.78, "hse06_band_gap_eV": 1.74, "interface_energy_J_per_m2": 0.66, "interface_energy_with_no_reservoir_J_per_m2": 0.74, "values_are": "means over the cells", "cells_without_a_result": 0, "barrier_standard_error_eV": 0.1, "barrier_standard_error_is": "from the 0.14 eV by which such a contact's cells usually scatter", "chemical_potentials_against_the_elements_eV": {"Al": -0.79, "Ga": -0.45, "As": -0.45, "Rh": -0.15, "Pb": -0.15}, "cells": [{"contact_face": "(0001)", "contact_strains_percent": [1.6, -0.7], "area_angstrom2": 113.8, "formula": "Al34As64Ga31Pb39Rh49", "electron_barrier_eV": 0.87, "hole_barrier_eV": 0.87, "interface_energy_J_per_m2": 0.46, "rough_electron_barriers_at_the_semiconductors_upper_and_lower_faces_from_the_field_in_its_middle_eV": [1.05, 0.69], "k_mesh": [6, 2, 1], "largest_force_eV_per_angstrom": 0.101, "relaxation_settled": true, "thickest_mixed_layer_angstrom": 2.0, "contact_atoms": 88, "contact_atoms_over_3.6_angstrom_from_the_semiconductors": 56, "structure_from_the_learned_potential": {"lattice_angstrom": [[0.0, 5.667, 0.0], [-20.073, 0.0, 0.0], [-6.967, 0.208, 41.561]], "species": ["Pb", "Pb", "Pb", "Pb", "Pb", "Pb", "Pb", "Pb", "Pb", "Pb", "Rh", "Rh", "Rh", "Rh", "Rh", "Rh", "Rh", "Rh", "Rh", "Al", "Rh", "Rh", "Rh", "Pb", "As", "Al", "Al", "Al", "As", "Al", "As", "As", "As", "Rh", "As", "As", "As", "As", "Ga", "As", "Ga", "Ga", "Ga", "Ga", "Al", "Al", "Al", "Al", "Al", "As", "As", "As", "As", "As", "Ga", "As", "Ga", "As", "Ga", "As", "Ga", "As", "Ga", "As", "Al", "Al", "Al", "Al", "Al", "As", "As", "As", "As", "As", "Ga", "As", "Ga", "As", "Ga", "As", "Ga", "As", "Ga", "As", "Al", "Al", "Al", "Al", "Al", "As", "As", "As", "As", "As", "Ga", "As", "Ga", "As", "Ga", "As", "Ga", "As", "Ga", "As", "Al", "Al", "Al", "Al", "Al", "As", "As", "As", "As", "As", "Ga", "As", "Ga", "As", "Ga", "As", "Ga", "As", "Ga", "As", "As", "As", "As", "As", "As", "Al", "Al", "Al", "Al", "Al", "Ga", "Ga", "Ga", "As", "As", "Ga", "Ga", "As", "As", "As", "Rh", "As", "As", "Al", "As", "Al", "Al", "As", "Ga", "Al", "Pb", "Rh", "Pb", "Rh", "Rh", "Rh", "Rh", "Rh", "Rh", "Rh", "Rh", "Rh", "Pb", "Rh", "Pb", "Pb", "Pb", "Pb", "Pb", "Pb", "Pb", "Pb", "Pb", "Rh", "Rh", "Rh", "Rh", "Rh", "Rh", "Rh", "Rh", "Rh", "Rh", "Rh", "Rh", "Pb", "Pb", "Pb", "Pb", "Pb", "Pb", "Pb", "Pb", "Pb", "Pb", "Pb", "Pb", "Rh", "Rh", "Rh", "Rh", "Rh", "Rh", "Rh", "Rh", "Rh", "Rh", "Rh", "Rh", "Pb", "Pb", "Pb", "Pb"], "cartesian_positions_angstrom": [[-10.082, 4.723, -16.52], [-11.695, 1.867, -16.472], [-15.087, 1.837, -16.371], [-5.124, 1.682, -16.262], [-6.824, 4.609, -16.344], [-1.659, 1.701, -16.252], [0.109, 4.582, -16.251], [-16.755, 4.668, -16.297], [-3.214, 4.382, -14.795], [-13.451, 4.694, -14.424], [-6.365, 2.977, -14.204], [-8.574, 4.599, -14.252], [-13.322, 1.827, -14.176], [-10.965, 3.38, -14.233], [-10.777, 0.562, -14.187], [-0.772, 3.14, -13.98], [-0.823, 0.34, -13.972], [-15.853, 3.217, -14.01], [-15.866, 0.417, -13.983], [-8.615, 1.886, -14.016], [-3.567, 1.561, -13.882], [-6.178, 5.928, -13.719], [-18.361, 4.611, -13.676], [-18.362, 1.761, -13.647], [-4.186, 5.307, -12.387], [-1.821, 1.848, -12.263], [-11.58, 1.989, -12.364], [-14.778, 1.862, -12.303], [-7.155, 4.305, -12.28], [-5.358, 2.081, -12.227], [-0.163, 4.59, -12.191], [-16.474, 4.61, -12.209], [-10.935, 4.738, -12.233], [-8.946, 6.0, -12.002], [-18.124, 1.546, -10.293], [-10.239, 1.617, -10.277], [-14.189, 1.303, -10.014], [-1.902, 1.438, -9.904], [-12.08, 5.637, -10.059], [-5.878, 1.586, -9.886], [-19.979, 5.68, -9.915], [-7.735, 5.672, -9.974], [-16.288, 5.66, -9.909], [-3.941, 5.792, -9.905], [-18.084, 2.71, -8.109], [-10.053, 2.809, -8.097], [-14.094, 2.81, -8.052], [-1.96, 2.884, -7.964], [-6.001, 2.936, -7.916], [-12.068, 4.206, -8.069], [-16.121, 4.173, -8.003], [-8.046, 4.259, -8.032], [-3.974, 4.256, -8.023], [-20.014, 4.211, -7.988], [-16.059, 0.0, -6.022], [-18.066, 1.422, -6.022], [-12.044, 0.0, -6.022], [-14.051, 1.422, -6.022], [-8.029, 0.0, -6.022], [-10.037, 1.422, -6.022], [-4.015, 0.0, -6.022], [-6.022, 1.422, -6.022], [0.0, 0.0, -6.022], [-2.007, 1.422, -6.022], [-18.066, 2.833, -4.015], [-14.051, 2.833, -4.015], [-10.037, 2.833, -4.015], [-6.022, 2.833, -4.015], [-2.007, 2.833, -4.015], [-16.059, 4.245, -4.015], [-12.044, 4.245, -4.015], [-8.029, 4.245, -4.015], [-4.015, 4.245, -4.015], [0.0, 4.245, -4.015], [-16.059, 0.0, -2.007], [-18.066, 1.422, -2.007], [-12.044, 0.0, -2.007], [-14.051, 1.422, -2.007], [-8.029, 0.0, -2.007], [-10.037, 1.422, -2.007], [-4.015, 0.0, -2.007], [-6.022, 1.422, -2.007], [0.0, 0.0, -2.007], [-2.007, 1.422, -2.007], [-18.066, 2.833, 0.0], [-14.051, 2.833, 0.0], [-10.037, 2.833, 0.0], [-6.022, 2.833, 0.0], [-2.007, 2.833, 0.0], [-16.059, 4.245, 0.0], [-12.044, 4.245, 0.0], [-8.029, 4.245, 0.0], [-4.015, 4.245, 0.0], [0.0, 4.245, 0.0], [-16.059, 0.0, 2.007], [-18.066, 1.422, 2.007], [-12.044, 0.0, 2.007], [-14.051, 1.422, 2.007], [-8.029, 0.0, 2.007], [-10.037, 1.422, 2.007], [-4.015, 0.0, 2.007], [-6.022, 1.422, 2.007], [0.0, 0.0, 2.007], [-2.007, 1.422, 2.007], [-18.066, 2.833, 4.015], [-14.051, 2.833, 4.015], [-10.037, 2.833, 4.015], [-6.022, 2.833, 4.015], [-2.007, 2.833, 4.015], [-16.059, 4.245, 4.015], [-12.044, 4.245, 4.015], [-8.029, 4.245, 4.015], [-4.015, 4.245, 4.015], [0.0, 4.245, 4.015], [-16.059, 0.0, 6.022], [-18.066, 1.422, 6.022], [-12.044, 0.0, 6.022], [-14.051, 1.422, 6.022], [-8.029, 0.0, 6.022], [-10.037, 1.422, 6.022], [-4.015, 0.0, 6.022], [-6.022, 1.422, 6.022], [0.0, 0.0, 6.022], [-2.007, 1.422, 6.022], [-0.026, 4.226, 7.975], [-7.967, 4.2, 8.025], [-4.008, 4.222, 8.016], [-16.066, 4.251, 8.021], [-12.097, 4.248, 8.096], [-18.096, 2.903, 7.935], [-1.994, 2.84, 7.981], [-10.044, 2.858, 8.087], [-14.094, 2.791, 8.079], [-5.974, 2.761, 8.091], [-7.689, 5.741, 9.892], [-3.97, 5.788, 9.878], [-16.136, 5.815, 9.902], [-18.212, 1.4, 9.808], [-1.875, 1.364, 9.908], [-20.05, 5.441, 10.072], [-12.507, 5.666, 10.072], [-9.749, 1.414, 10.094], [-14.257, 1.658, 10.243], [-5.84, 1.619, 10.262], [-11.052, 0.483, 11.964], [-16.715, 4.802, 12.168], [-7.271, 4.752, 12.234], [-18.643, 1.77, 12.113], [-3.564, 4.892, 12.198], [-1.908, 2.094, 12.195], [-8.925, 1.981, 12.301], [-13.113, 4.586, 12.355], [-19.53, 4.363, 12.336], [-12.135, 2.414, 12.756], [-5.364, 1.99, 13.711], [-5.381, 4.824, 13.725], [-15.195, 1.843, 13.804], [-17.561, 3.206, 13.741], [-15.108, 4.719, 13.869], [-18.014, 0.305, 13.863], [-0.2, 2.372, 13.84], [-7.872, 0.528, 14.013], [-2.846, 3.5, 13.941], [-7.818, 3.316, 14.025], [-2.875, 0.689, 13.956], [-12.745, 0.536, 14.19], [-10.315, 4.762, 14.313], [-10.31, 1.989, 14.348], [-0.49, 5.043, 14.932], [-18.604, 2.004, 16.13], [-16.883, 4.79, 16.174], [-6.98, 4.805, 16.318], [-3.787, 4.916, 16.253], [-2.029, 2.119, 16.237], [-13.652, 4.769, 16.342], [-12.043, 1.985, 16.404], [-8.585, 1.966, 16.424], [-7.862, 0.518, 18.621], [-2.771, 3.533, 18.495], [-17.875, 0.566, 18.392], [-12.899, 3.34, 18.577], [-10.322, 2.029, 18.613], [-5.324, 4.858, 18.564], [-0.29, 2.048, 18.372], [-15.335, 4.878, 18.522], [-12.767, 0.505, 18.602], [-7.764, 3.364, 18.623], [-2.87, 0.691, 18.486], [-17.797, 3.396, 18.393], [-10.317, 4.809, 18.538], [-5.31, 2.026, 18.595], [-0.294, 4.885, 18.254], [-15.357, 1.984, 18.566], [-8.675, 1.962, 20.856], [-3.635, 4.895, 20.744], [-18.751, 2.038, 20.618], [-13.659, 4.781, 20.776], [-11.969, 1.954, 20.834], [-6.971, 4.798, 20.836], [-1.944, 2.064, 20.693], [-17.055, 4.862, 20.647], [-7.867, 0.498, 23.064], [-2.773, 3.489, 22.967], [-17.82, 0.695, 22.827], [-12.918, 3.322, 23.034], [-10.337, 2.004, 23.124], [-5.302, 4.842, 23.02], [-0.309, 1.999, 22.932], [-15.368, 4.848, 22.872], [-12.787, 0.48, 23.031], [-7.768, 3.342, 23.085], [-2.85, 0.656, 22.969], [-17.953, 3.52, 22.848], [-10.329, 4.781, 23.179], [-5.312, 2.003, 23.006], [-0.326, 4.882, 22.993], [-15.364, 2.013, 22.885]]}, "structure_relaxed_in_r2scan": {"lattice_angstrom": [[0.0, 5.667, 0.0], [-20.073, 0.0, 0.0], [-6.97, 0.212, 41.548]], "species": ["Pb", "Pb", "Pb", "Pb", "Pb", "Pb", "Pb", "Pb", "Pb", "Pb", "Rh", "Rh", "Rh", "Rh", "Rh", "Rh", "Rh", "Rh", "Rh", "Al", "Rh", "Rh", "Rh", "Pb", "As", "Al", "Al", "Al", "As", "Al", "As", "As", "As", "Rh", "As", "As", "As", "As", "Ga", "As", "Ga", "Ga", "Ga", "Ga", "Al", "Al", "Al", "Al", "Al", "As", "As", "As", "As", "As", "Ga", "As", "Ga", "As", "Ga", "As", "Ga", "As", "Ga", "As", "Al", "Al", "Al", "Al", "Al", "As", "As", "As", "As", "As", "Ga", "As", "Ga", "As", "Ga", "As", "Ga", "As", "Ga", "As", "Al", "Al", "Al", "Al", "Al", "As", "As", "As", "As", "As", "Ga", "As", "Ga", "As", "Ga", "As", "Ga", "As", "Ga", "As", "Al", "Al", "Al", "Al", "Al", "As", "As", "As", "As", "As", "Ga", "As", "Ga", "As", "Ga", "As", "Ga", "As", "Ga", "As", "As", "As", "As", "As", "As", "Al", "Al", "Al", "Al", "Al", "Ga", "Ga", "Ga", "As", "As", "Ga", "Ga", "As", "As", "As", "Rh", "As", "As", "Al", "As", "Al", "Al", "As", "Ga", "Al", "Pb", "Rh", "Pb", "Rh", "Rh", "Rh", "Rh", "Rh", "Rh", "Rh", "Rh", "Rh", "Pb", "Rh", "Pb", "Pb", "Pb", "Pb", "Pb", "Pb", "Pb", "Pb", "Pb", "Rh", "Rh", "Rh", "Rh", "Rh", "Rh", "Rh", "Rh", "Rh", "Rh", "Rh", "Rh", "Pb", "Pb", "Pb", "Pb", "Pb", "Pb", "Pb", "Pb", "Pb", "Pb", "Pb", "Pb", "Rh", "Rh", "Rh", "Rh", "Rh", "Rh", "Rh", "Rh", "Rh", "Rh", "Rh", "Rh", "Pb", "Pb", "Pb", "Pb"], "cartesian_positions_angstrom": [[-10.081, 4.71, -16.536], [-11.725, 1.875, -16.467], [-15.072, 1.847, -16.359], [-5.103, 1.635, -16.328], [-6.813, 4.601, -16.405], [-1.654, 1.688, -16.264], [0.074, 4.582, -16.274], [-16.748, 4.688, -16.291], [-3.29, 4.358, -14.712], [-13.435, 4.693, -14.279], [-6.242, 2.991, -14.31], [-8.533, 4.547, -14.308], [-13.316, 1.753, -14.15], [-11.004, 3.414, -14.239], [-10.681, 0.575, -14.256], [-0.83, 3.184, -14.039], [-0.753, 0.375, -14.015], [-15.79, 3.272, -14.032], [-15.899, 0.447, -13.971], [-8.561, 1.912, -14.054], [-3.553, 1.577, -13.911], [-6.188, 5.929, -13.756], [-18.357, 4.583, -13.69], [-18.345, 1.774, -13.606], [-4.203, 5.431, -12.335], [-1.77, 1.825, -12.289], [-11.485, 1.927, -12.411], [-14.788, 1.888, -12.286], [-7.108, 4.256, -12.324], [-5.501, 2.052, -12.23], [-0.207, 4.602, -12.186], [-16.472, 4.615, -12.181], [-10.878, 4.711, -12.203], [-8.886, 5.974, -12.042], [-18.132, 1.548, -10.277], [-10.191, 1.644, -10.298], [-14.184, 1.295, -10.004], [-1.908, 1.43, -9.911], [-12.049, 5.646, -10.078], [-5.914, 1.546, -9.867], [-19.985, 5.665, -9.931], [-7.837, 5.718, -9.934], [-16.284, 5.666, -9.904], [-3.952, 5.798, -9.864], [-18.088, 2.721, -8.107], [-10.067, 2.814, -8.097], [-14.092, 2.811, -8.059], [-1.957, 2.877, -7.977], [-6.008, 2.935, -7.928], [-12.072, 4.22, -8.067], [-16.119, 4.179, -7.996], [-8.061, 4.258, -8.016], [-3.975, 4.245, -8.005], [-20.019, 4.221, -7.987], [-16.059, 0.0, -6.022], [-18.066, 1.422, -6.022], [-12.044, 0.0, -6.022], [-14.051, 1.422, -6.022], [-8.029, 0.0, -6.022], [-10.037, 1.422, -6.022], [-4.015, 0.0, -6.022], [-6.022, 1.422, -6.022], [0.0, 0.0, -6.022], [-2.007, 1.422, -6.022], [-18.066, 2.833, -4.015], [-14.051, 2.833, -4.015], [-10.037, 2.833, -4.015], [-6.022, 2.833, -4.015], [-2.007, 2.833, -4.015], [-16.059, 4.245, -4.015], [-12.044, 4.245, -4.015], [-8.029, 4.245, -4.015], [-4.015, 4.245, -4.015], [0.0, 4.245, -4.015], [-16.059, 0.0, -2.007], [-18.066, 1.422, -2.007], [-12.044, 0.0, -2.007], [-14.051, 1.422, -2.007], [-8.029, 0.0, -2.007], [-10.037, 1.422, -2.007], [-4.015, 0.0, -2.007], [-6.022, 1.422, -2.007], [0.0, 0.0, -2.007], [-2.007, 1.422, -2.007], [-18.066, 2.833, 0.0], [-14.051, 2.833, 0.0], [-10.037, 2.833, 0.0], [-6.022, 2.833, 0.0], [-2.007, 2.833, 0.0], [-16.059, 4.245, 0.0], [-12.044, 4.245, 0.0], [-8.029, 4.245, 0.0], [-4.015, 4.245, 0.0], [0.0, 4.245, 0.0], [-16.059, 0.0, 2.007], [-18.066, 1.422, 2.007], [-12.044, 0.0, 2.007], [-14.051, 1.422, 2.007], [-8.029, 0.0, 2.007], [-10.037, 1.422, 2.007], [-4.015, 0.0, 2.007], [-6.022, 1.422, 2.007], [0.0, 0.0, 2.007], [-2.007, 1.422, 2.007], [-18.066, 2.833, 4.015], [-14.051, 2.833, 4.015], [-10.037, 2.833, 4.015], [-6.022, 2.833, 4.015], [-2.007, 2.833, 4.015], [-16.059, 4.245, 4.015], [-12.044, 4.245, 4.015], [-8.029, 4.245, 4.015], [-4.015, 4.245, 4.015], [0.0, 4.245, 4.015], [-16.059, 0.0, 6.022], [-18.066, 1.422, 6.022], [-12.044, 0.0, 6.022], [-14.051, 1.422, 6.022], [-8.029, 0.0, 6.022], [-10.037, 1.422, 6.022], [-4.015, 0.0, 6.022], [-6.022, 1.422, 6.022], [0.0, 0.0, 6.022], [-2.007, 1.422, 6.022], [-0.019, 4.238, 7.972], [-7.962, 4.198, 8.01], [-3.998, 4.225, 8.008], [-16.067, 4.262, 8.026], [-12.086, 4.258, 8.094], [-18.093, 2.896, 7.954], [-1.982, 2.843, 7.988], [-10.034, 2.858, 8.094], [-14.094, 2.808, 8.079], [-5.966, 2.766, 8.085], [-7.682, 5.73, 9.887], [-3.963, 5.779, 9.878], [-16.15, 5.805, 9.932], [-18.222, 1.4, 9.835], [-1.882, 1.378, 9.918], [-20.06, 5.43, 10.093], [-12.508, 5.691, 10.074], [-9.714, 1.431, 10.093], [-14.269, 1.674, 10.236], [-5.83, 1.613, 10.244], [-11.006, 0.468, 11.932], [-16.732, 4.845, 12.226], [-7.29, 4.765, 12.23], [-18.592, 1.86, 12.141], [-3.57, 4.88, 12.187], [-1.958, 2.122, 12.206], [-8.873, 1.967, 12.303], [-13.109, 4.574, 12.296], [-19.596, 4.399, 12.362], [-12.174, 2.366, 12.697], [-5.336, 1.997, 13.694], [-5.407, 4.911, 13.766], [-15.181, 1.837, 13.826], [-17.551, 3.243, 13.824], [-15.042, 4.654, 13.875], [-18.138, 0.32, 13.885], [-0.244, 2.397, 13.849], [-7.988, 0.428, 14.083], [-2.94, 3.481, 13.988], [-7.724, 3.248, 14.008], [-2.845, 0.652, 13.968], [-12.738, 0.518, 14.208], [-10.367, 4.765, 14.29], [-10.316, 2.085, 14.288], [-0.502, 5.029, 14.954], [-18.641, 2.012, 16.14], [-16.891, 4.813, 16.168], [-6.977, 4.766, 16.316], [-3.775, 4.936, 16.268], [-2.055, 2.127, 16.237], [-13.653, 4.705, 16.345], [-12.025, 1.952, 16.394], [-8.603, 1.94, 16.408], [-7.935, 0.436, 18.619], [-2.777, 3.56, 18.528], [-17.937, 0.526, 18.381], [-13.013, 3.211, 18.577], [-10.317, 2.109, 18.592], [-5.33, 4.917, 18.569], [-0.3, 2.052, 18.36], [-15.344, 4.977, 18.503], [-12.633, 0.374, 18.574], [-7.65, 3.278, 18.611], [-2.882, 0.715, 18.512], [-17.745, 3.367, 18.414], [-10.282, 4.793, 18.566], [-5.26, 2.046, 18.566], [-0.322, 4.883, 18.209], [-15.403, 1.993, 18.502], [-8.68, 1.946, 20.816], [-3.638, 4.918, 20.757], [-18.783, 2.033, 20.601], [-13.677, 4.741, 20.728], [-11.973, 1.925, 20.793], [-6.959, 4.777, 20.822], [-1.936, 2.086, 20.696], [-17.056, 4.877, 20.637], [-7.939, 0.437, 23.004], [-2.673, 3.585, 22.965], [-17.764, 0.759, 22.816], [-12.986, 3.228, 23.0], [-10.33, 2.058, 23.08], [-5.3, 4.816, 23.033], [-0.32, 1.917, 22.915], [-15.373, 4.84, 22.848], [-12.699, 0.383, 22.951], [-7.726, 3.286, 23.053], [-2.958, 0.758, 22.954], [-18.037, 3.572, 22.818], [-10.32, 4.766, 23.092], [-5.333, 2.006, 23.026], [-0.32, 4.891, 22.908], [-15.379, 2.01, 22.882]]}}, {"contact_face": "(20-21)", "contact_strains_percent": [-0.7, -1.5], "area_angstrom2": 113.8, "formula": "Al35As70Ga35Pb33Rh36", "electron_barrier_eV": 1.05, "hole_barrier_eV": 0.69, "interface_energy_J_per_m2": 0.86, "rough_electron_barriers_at_the_semiconductors_upper_and_lower_faces_from_the_field_in_its_middle_eV": [1.14, 0.97], "k_mesh": [6, 2, 1], "largest_force_eV_per_angstrom": 0.09, "relaxation_settled": true, "thickest_mixed_layer_angstrom": 2.3, "contact_atoms": 69, "contact_atoms_over_3.6_angstrom_from_the_semiconductors": 35, "structure_from_the_learned_potential": {"lattice_angstrom": [[0.0, 5.667, 0.0], [-20.073, 0.0, 0.0], [2.996, 0.921, 40.892]], "species": ["Pb", "Pb", "Pb", "Pb", "Rh", "Rh", "Rh", "Rh", "Rh", "Rh", "Pb", "Pb", "Pb", "Pb", "Pb", "Rh", "Al", "Rh", "Pb", "Rh", "Rh", "Pb", "Rh", "Al", "Rh", "Al", "As", "As", "As", "Al", "Al", "As", "As", "As", "As", "As", "Ga", "As", "Ga", "As", "Ga", "Ga", "Ga", "Al", "Al", "Al", "Al", "Al", "As", "As", "As", "As", "As", "Ga", "As", "Ga", "As", "Ga", "As", "Ga", "As", "Ga", "As", "Al", "Al", "Al", "Al", "Al", "As", "As", "As", "As", "As", "Ga", "As", "Ga", "As", "Ga", "As", "Ga", "As", "Ga", "As", "Al", "Al", "Al", "Al", "Al", "As", "As", "As", "As", "As", "Ga", "As", "Ga", "As", "Ga", "As", "Ga", "As", "Ga", "As", "Al", "Al", "Al", "Al", "Al", "As", "As", "As", "As", "As", "Ga", "As", "Ga", "As", "Ga", "As", "Ga", "As", "Ga", "As", "As", "As", "As", "As", "As", "Al", "Al", "Al", "Al", "Al", "Ga", "Ga", "Ga", "Ga", "As", "As", "As", "Ga", "As", "As", "As", "Al", "As", "As", "As", "Al", "Al", "Al", "Al", "As", "Ga", "As", "Ga", "As", "Rh", "Ga", "As", "As", "Ga", "Pb", "Rh", "Rh", "Rh", "Rh", "Rh", "Rh", "Pb", "As", "Pb", "Pb", "Ga", "Pb", "Pb", "Rh", "Rh", "Rh", "Rh", "Pb", "Rh", "Pb", "Pb", "Pb", "Pb", "Pb", "Pb", "Pb", "Rh", "Rh", "Rh", "Rh", "Rh", "Rh", "Pb", "Pb", "Pb", "Pb", "Pb", "Pb", "Rh", "Rh", "Rh", "Rh", "Rh", "Rh", "Pb", "Pb"], "cartesian_positions_angstrom": [[-2.301, 3.876, -16.71], [-12.378, 0.971, -16.64], [-19.696, 0.987, -16.385], [-9.705, 3.988, -16.26], [-4.652, 2.517, -16.345], [-14.764, 5.204, -16.251], [-9.624, 1.132, -16.252], [-14.776, 2.283, -16.246], [-19.688, 3.856, -16.259], [-4.606, 5.332, -16.263], [-6.932, 1.148, -15.798], [-17.013, 3.665, -15.682], [-12.901, 3.76, -14.842], [-3.282, 1.013, -14.275], [-6.014, 3.999, -14.237], [-3.263, 3.826, -14.152], [-0.712, 3.548, -14.13], [-8.534, 2.822, -14.052], [-16.175, 0.726, -14.045], [-13.474, 1.05, -13.933], [-8.446, 5.648, -13.797], [-10.801, 1.38, -13.671], [-18.57, 4.383, -13.509], [-10.366, 4.212, -12.858], [-1.59, 2.078, -12.399], [-14.26, 2.71, -12.21], [-0.288, 5.565, -12.211], [-12.722, 4.852, -12.198], [-16.428, 4.163, -12.137], [-19.2, 2.6, -12.069], [-7.926, 1.58, -11.96], [-2.495, 4.283, -11.959], [-8.215, 4.18, -11.804], [-6.011, 1.291, -10.253], [-9.906, 1.396, -10.135], [-18.092, 1.547, -10.085], [-16.128, 5.67, -10.18], [-14.136, 1.538, -10.023], [-3.815, 5.652, -10.07], [-1.953, 1.563, -9.978], [-12.093, 5.813, -9.997], [-20.051, 5.801, -9.764], [-7.981, 5.567, -9.669], [-5.972, 2.697, -8.146], [-10.066, 2.769, -8.089], [-18.019, 2.856, -8.023], [-14.109, 2.896, -8.008], [-2.04, 2.904, -7.975], [-12.044, 4.253, -8.075], [-16.083, 4.334, -8.064], [-4.057, 4.249, -8.061], [-20.056, 4.205, -7.973], [-7.999, 4.05, -7.867], [-16.059, 0.0, -6.022], [-18.066, 1.422, -6.022], [-12.044, 0.0, -6.022], [-14.051, 1.422, -6.022], [-8.029, 0.0, -6.022], [-10.037, 1.422, -6.022], [-4.015, 0.0, -6.022], [-6.022, 1.422, -6.022], [0.0, 0.0, -6.022], [-2.007, 1.422, -6.022], [-18.066, 2.833, -4.015], [-14.051, 2.833, -4.015], [-10.037, 2.833, -4.015], [-6.022, 2.833, -4.015], [-2.007, 2.833, -4.015], [-16.059, 4.245, -4.015], [-12.044, 4.245, -4.015], [-8.029, 4.245, -4.015], [-4.015, 4.245, -4.015], [0.0, 4.245, -4.015], [-16.059, 0.0, -2.007], [-18.066, 1.422, -2.007], [-12.044, 0.0, -2.007], [-14.051, 1.422, -2.007], [-8.029, 0.0, -2.007], [-10.037, 1.422, -2.007], [-4.015, 0.0, -2.007], [-6.022, 1.422, -2.007], [0.0, 0.0, -2.007], [-2.007, 1.422, -2.007], [-18.066, 2.833, 0.0], [-14.051, 2.833, 0.0], [-10.037, 2.833, 0.0], [-6.022, 2.833, 0.0], [-2.007, 2.833, 0.0], [-16.059, 4.245, 0.0], [-12.044, 4.245, 0.0], [-8.029, 4.245, 0.0], [-4.015, 4.245, 0.0], [0.0, 4.245, 0.0], [-16.059, 0.0, 2.007], [-18.066, 1.422, 2.007], [-12.044, 0.0, 2.007], [-14.051, 1.422, 2.007], [-8.029, 0.0, 2.007], [-10.037, 1.422, 2.007], [-4.015, 0.0, 2.007], [-6.022, 1.422, 2.007], [0.0, 0.0, 2.007], [-2.007, 1.422, 2.007], [-18.066, 2.833, 4.015], [-14.051, 2.833, 4.015], [-10.037, 2.833, 4.015], [-6.022, 2.833, 4.015], [-2.007, 2.833, 4.015], [-16.059, 4.245, 4.015], [-12.044, 4.245, 4.015], [-8.029, 4.245, 4.015], [-4.015, 4.245, 4.015], [0.0, 4.245, 4.015], [-16.059, 0.0, 6.022], [-18.066, 1.422, 6.022], [-12.044, 0.0, 6.022], [-14.051, 1.422, 6.022], [-8.029, 0.0, 6.022], [-10.037, 1.422, 6.022], [-4.015, 0.0, 6.022], [-6.022, 1.422, 6.022], [0.0, 0.0, 6.022], [-2.007, 1.422, 6.022], [-12.037, 4.23, 8.005], [-16.08, 4.234, 8.016], [-4.001, 4.235, 8.03], [-8.042, 4.252, 8.038], [-20.074, 4.26, 8.061], [-14.056, 2.848, 8.014], [-6.028, 2.854, 8.017], [-10.039, 2.822, 8.032], [-1.98, 2.826, 8.043], [-18.095, 2.816, 8.059], [-16.064, 5.729, 9.969], [-3.988, 5.726, 9.988], [-12.051, 5.613, 10.022], [-8.073, 5.69, 10.042], [-14.026, 1.405, 9.985], [-6.028, 1.404, 9.999], [-10.079, 1.437, 10.064], [-20.073, 5.575, 10.175], [-1.976, 1.428, 10.069], [-18.104, 1.407, 10.091], [-16.043, 4.26, 11.893], [-5.906, 2.947, 11.863], [-8.006, 4.19, 12.006], [-4.003, 4.426, 12.035], [-12.095, 4.204, 12.056], [-14.112, 2.739, 12.037], [-2.044, 2.885, 12.046], [-18.034, 2.851, 12.09], [-10.035, 2.792, 12.133], [-0.002, 4.229, 12.276], [-12.708, 0.297, 13.66], [-10.052, 1.103, 13.958], [-15.798, 5.149, 14.16], [-2.74, 1.65, 14.15], [-14.615, 1.707, 14.179], [-7.787, 5.154, 14.24], [-17.075, 1.776, 14.192], [-5.504, 2.246, 14.234], [-4.455, 5.225, 14.432], [-1.304, 4.902, 15.073], [-11.936, 1.578, 15.716], [-6.248, 0.649, 15.78], [-3.746, 3.266, 15.761], [-13.951, 5.222, 15.884], [-6.551, 3.629, 15.83], [-16.288, 3.403, 15.862], [-11.302, 4.478, 16.068], [-13.961, 2.878, 16.089], [-8.73, 2.052, 16.178], [-18.465, 4.942, 16.194], [-1.642, 2.148, 16.51], [-17.89, 2.004, 17.606], [-7.933, 4.918, 17.754], [-0.262, 0.617, 17.799], [-10.273, 0.525, 18.034], [-0.126, 3.458, 18.008], [-5.216, 4.793, 18.018], [-4.991, 1.985, 17.958], [-10.169, 3.27, 18.233], [-15.33, 4.783, 18.273], [-2.558, 4.792, 18.202], [-12.663, 1.849, 18.443], [-11.774, 4.722, 19.882], [-1.668, 1.956, 19.832], [-19.011, 4.79, 20.109], [-9.023, 1.953, 20.306], [-19.046, 1.917, 20.152], [-9.046, 4.868, 20.271], [-14.061, 0.461, 20.333], [-3.96, 3.398, 20.251], [-14.043, 3.303, 20.328], [-3.98, 0.545, 20.232], [-16.357, 1.919, 20.483], [-6.305, 4.8, 20.576], [-15.582, 4.735, 22.115], [-5.518, 1.979, 22.077], [-2.853, 4.803, 22.432], [-12.987, 1.861, 22.53], [-2.842, 1.933, 22.447], [-12.916, 4.698, 22.529], [-17.909, 0.51, 22.328], [-7.867, 3.381, 22.409], [-17.904, 3.347, 22.348], [-7.824, 0.541, 22.452], [-0.135, 1.962, 22.719], [-10.228, 4.73, 22.744]]}, "structure_relaxed_in_r2scan": {"lattice_angstrom": [[0.0, 5.667, 0.0], [-20.073, 0.0, 0.0], [3.032, 0.907, 40.902]], "species": ["Pb", "Pb", "Pb", "Pb", "Rh", "Rh", "Rh", "Rh", "Rh", "Rh", "Pb", "Pb", "Pb", "Pb", "Pb", "Rh", "Al", "Rh", "Pb", "Rh", "Rh", "Pb", "Rh", "Al", "Rh", "Al", "As", "As", "As", "Al", "Al", "As", "As", "As", "As", "As", "Ga", "As", "Ga", "As", "Ga", "Ga", "Ga", "Al", "Al", "Al", "Al", "Al", "As", "As", "As", "As", "As", "Ga", "As", "Ga", "As", "Ga", "As", "Ga", "As", "Ga", "As", "Al", "Al", "Al", "Al", "Al", "As", "As", "As", "As", "As", "Ga", "As", "Ga", "As", "Ga", "As", "Ga", "As", "Ga", "As", "Al", "Al", "Al", "Al", "Al", "As", "As", "As", "As", "As", "Ga", "As", "Ga", "As", "Ga", "As", "Ga", "As", "Ga", "As", "Al", "Al", "Al", "Al", "Al", "As", "As", "As", "As", "As", "Ga", "As", "Ga", "As", "Ga", "As", "Ga", "As", "Ga", "As", "As", "As", "As", "As", "As", "Al", "Al", "Al", "Al", "Al", "Ga", "Ga", "Ga", "Ga", "As", "As", "As", "Ga", "As", "As", "As", "Al", "As", "As", "As", "Al", "Al", "Al", "Al", "As", "Ga", "As", "Ga", "As", "Rh", "Ga", "As", "As", "Ga", "Pb", "Rh", "Rh", "Rh", "Rh", "Rh", "Rh", "Pb", "As", "Pb", "Pb", "Ga", "Pb", "Pb", "Rh", "Rh", "Rh", "Rh", "Pb", "Rh", "Pb", "Pb", "Pb", "Pb", "Pb", "Pb", "Pb", "Rh", "Rh", "Rh", "Rh", "Rh", "Rh", "Pb", "Pb", "Pb", "Pb", "Pb", "Pb", "Rh", "Rh", "Rh", "Rh", "Rh", "Rh", "Pb", "Pb"], "cartesian_positions_angstrom": [[-2.324, 3.89, -16.673], [-12.388, 0.973, -16.637], [-19.746, 1.037, -16.379], [-9.768, 3.97, -16.208], [-4.692, 2.569, -16.445], [-14.775, 5.203, -16.254], [-9.631, 1.13, -16.252], [-14.753, 2.317, -16.389], [-19.68, 3.916, -16.266], [-4.6, 5.375, -16.19], [-6.929, 1.165, -15.798], [-17.002, 3.652, -15.685], [-12.943, 3.77, -14.836], [-3.307, 0.988, -14.184], [-5.98, 3.979, -14.2], [-3.255, 3.772, -14.135], [-0.703, 3.55, -14.124], [-8.484, 2.808, -14.01], [-16.186, 0.684, -13.988], [-13.537, 1.129, -13.984], [-8.441, 5.664, -13.817], [-10.837, 1.415, -13.67], [-18.547, 4.343, -13.52], [-10.419, 4.223, -12.976], [-1.541, 2.056, -12.35], [-14.28, 2.734, -12.213], [-0.324, 5.535, -12.24], [-12.711, 4.899, -12.236], [-16.428, 4.134, -12.085], [-19.185, 2.593, -12.039], [-7.912, 1.56, -11.972], [-2.494, 4.24, -11.931], [-8.323, 4.217, -11.834], [-6.024, 1.264, -10.246], [-9.884, 1.409, -10.135], [-18.088, 1.531, -10.057], [-16.123, 5.663, -10.164], [-14.135, 1.55, -10.025], [-3.798, 5.63, -10.104], [-1.952, 1.549, -9.958], [-12.082, 5.838, -10.015], [-20.054, 5.782, -9.799], [-8.0, 5.549, -9.653], [-5.965, 2.688, -8.142], [-10.062, 2.771, -8.084], [-18.019, 2.861, -8.014], [-14.096, 2.9, -8.01], [-2.035, 2.906, -7.972], [-12.037, 4.269, -8.091], [-16.075, 4.335, -8.054], [-4.055, 4.256, -8.061], [-20.053, 4.209, -7.969], [-7.993, 4.038, -7.859], [-16.059, 0.0, -6.022], [-18.066, 1.422, -6.022], [-12.044, 0.0, -6.022], [-14.051, 1.422, -6.022], [-8.029, 0.0, -6.022], [-10.037, 1.422, -6.022], [-4.015, 0.0, -6.022], [-6.022, 1.422, -6.022], [0.0, 0.0, -6.022], [-2.007, 1.422, -6.022], [-18.066, 2.833, -4.015], [-14.051, 2.833, -4.015], [-10.037, 2.833, -4.015], [-6.022, 2.833, -4.015], [-2.007, 2.833, -4.015], [-16.059, 4.245, -4.015], [-12.044, 4.245, -4.015], [-8.029, 4.245, -4.015], [-4.015, 4.245, -4.015], [0.0, 4.245, -4.015], [-16.059, 0.0, -2.007], [-18.066, 1.422, -2.007], [-12.044, 0.0, -2.007], [-14.051, 1.422, -2.007], [-8.029, 0.0, -2.007], [-10.037, 1.422, -2.007], [-4.015, 0.0, -2.007], [-6.022, 1.422, -2.007], [0.0, 0.0, -2.007], [-2.007, 1.422, -2.007], [-18.066, 2.833, 0.0], [-14.051, 2.833, 0.0], [-10.037, 2.833, 0.0], [-6.022, 2.833, 0.0], [-2.007, 2.833, 0.0], [-16.059, 4.245, 0.0], [-12.044, 4.245, 0.0], [-8.029, 4.245, 0.0], [-4.015, 4.245, 0.0], [0.0, 4.245, 0.0], [-16.059, 0.0, 2.007], [-18.066, 1.422, 2.007], [-12.044, 0.0, 2.007], [-14.051, 1.422, 2.007], [-8.029, 0.0, 2.007], [-10.037, 1.422, 2.007], [-4.015, 0.0, 2.007], [-6.022, 1.422, 2.007], [0.0, 0.0, 2.007], [-2.007, 1.422, 2.007], [-18.066, 2.833, 4.015], [-14.051, 2.833, 4.015], [-10.037, 2.833, 4.015], [-6.022, 2.833, 4.015], [-2.007, 2.833, 4.015], [-16.059, 4.245, 4.015], [-12.044, 4.245, 4.015], [-8.029, 4.245, 4.015], [-4.015, 4.245, 4.015], [0.0, 4.245, 4.015], [-16.059, 0.0, 6.022], [-18.066, 1.422, 6.022], [-12.044, 0.0, 6.022], [-14.051, 1.422, 6.022], [-8.029, 0.0, 6.022], [-10.037, 1.422, 6.022], [-4.015, 0.0, 6.022], [-6.022, 1.422, 6.022], [0.0, 0.0, 6.022], [-2.007, 1.422, 6.022], [-12.037, 4.234, 8.007], [-16.078, 4.239, 8.014], [-3.999, 4.243, 8.025], [-8.042, 4.259, 8.033], [-20.072, 4.268, 8.052], [-14.057, 2.85, 8.014], [-6.025, 2.859, 8.014], [-10.038, 2.826, 8.03], [-1.977, 2.834, 8.036], [-18.093, 2.823, 8.054], [-16.066, 5.717, 9.976], [-3.977, 5.738, 9.975], [-12.049, 5.619, 10.019], [-8.073, 5.699, 10.031], [-14.029, 1.398, 9.98], [-6.028, 1.404, 9.99], [-10.077, 1.444, 10.065], [-20.064, 5.592, 10.153], [-1.967, 1.436, 10.056], [-18.096, 1.414, 10.081], [-16.04, 4.233, 11.885], [-5.909, 2.948, 11.847], [-8.005, 4.214, 11.996], [-3.997, 4.419, 12.003], [-12.116, 4.219, 12.065], [-14.103, 2.709, 12.036], [-2.028, 2.908, 12.025], [-18.037, 2.846, 12.087], [-10.045, 2.82, 12.128], [0.014, 4.262, 12.251], [-12.7, 0.363, 13.654], [-10.08, 1.091, 13.913], [-15.922, 5.167, 14.129], [-2.676, 1.688, 14.137], [-14.648, 1.756, 14.197], [-7.749, 5.14, 14.251], [-17.122, 1.747, 14.179], [-5.589, 2.276, 14.226], [-4.342, 5.282, 14.394], [-1.293, 4.917, 14.999], [-11.931, 1.661, 15.765], [-6.166, 0.614, 15.768], [-3.888, 3.226, 15.738], [-13.995, 5.274, 15.793], [-6.648, 3.601, 15.854], [-16.295, 3.385, 15.846], [-11.301, 4.555, 16.082], [-13.957, 2.964, 16.049], [-8.763, 2.031, 16.142], [-18.508, 4.852, 16.284], [-1.612, 2.208, 16.45], [-17.872, 1.933, 17.64], [-7.912, 4.923, 17.762], [-0.316, 0.631, 17.754], [-10.255, 0.543, 17.998], [-0.09, 3.432, 18.09], [-5.193, 4.66, 18.035], [-5.012, 1.904, 18.012], [-10.204, 3.284, 18.253], [-15.282, 4.801, 18.248], [-2.549, 4.768, 18.147], [-12.637, 1.898, 18.45], [-11.769, 4.772, 19.899], [-1.664, 1.906, 19.85], [-19.054, 4.763, 20.177], [-9.01, 1.967, 20.319], [-19.046, 1.855, 20.212], [-9.034, 4.913, 20.258], [-14.049, 0.513, 20.3], [-3.862, 3.431, 20.315], [-14.059, 3.338, 20.273], [-4.026, 0.562, 20.224], [-16.363, 1.936, 20.534], [-6.284, 4.763, 20.581], [-15.552, 4.742, 22.107], [-5.492, 1.978, 22.094], [-2.83, 4.786, 22.429], [-12.932, 1.887, 22.504], [-2.832, 1.827, 22.476], [-12.896, 4.758, 22.497], [-17.873, 0.498, 22.368], [-7.865, 3.333, 22.358], [-17.905, 3.377, 22.371], [-7.778, 0.495, 22.491], [-0.112, 1.94, 22.762], [-10.187, 4.745, 22.742]]}}], "notes_on_the_results": {"notes": ["in all of its cells the two crystals have mixed, so the interface isn't abrupt: the barrier there is that of the mixed layer found, and not of the contact's own crystal and face, and the interface energy includes the heat of that reaction, as far as this thin cell and short search let it go", "the search could add or remove atoms at the chemical potentials given, as if from a reservoir, and the interface energy includes what that gained; had the two crystals been their only source, with pure elements left over or the alloy's proportions shifted, the same cells would give 0.74 J/m², or less if those elements reacted in turn"]}, "run_times": ["structure search with the learned potential PET-MAD, 2 runs (209 to 217 atoms): 796 to 908 s each on 16 vCPUs (AMD EPYC).", "r²SCAN relaxation in our DFT code, 2 runs (209 to 217 atoms): 280 to 310 s each on 60 vCPUs (Intel Xeon).", "r²SCAN single point in our DFT code (217 atoms): 1,346 s on 60 vCPUs (Intel Xeon).", "r²SCAN single point in our DFT code (209 atoms): 254 s on 60 vCPUs (AMD EPYC)."]}